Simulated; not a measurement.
{"step": "MoCl2* + H* → MoCl* + HCl*", "face": "tetragonal MoSi₂(110)", "about": "Part of a network of reactions for the thermal atomic layer deposition of MoSi2 on itself. The slab was cut from the crystal at rev-vdW-DF2's lattice (a = 3.215, c = 7.867 Å), and is 6.8 Å thick, with its lowest 50% of atoms held and Mo and Si outermost. In rev-vdW-DF2 its surface energy is 8% above that of the lowest face that was tried, (112), at chemical potentials midway between those of the film's equilibria with its two neighbouring solids. In rev-vdW-DF2's tests of this slab with Cl, CO and an adatom, a finer k-mesh than the energies' moved an energy of adsorption by up to 0.005 eV (0.2%), a wider cell (where the site was the same) by 0.007 eV (0.3%), and more held layers by 0.04 eV (2.1%), where the percentages are of those energies' mean size. The film is taken to be this form of the crystal, though it may grow in another, or be amorphous.", "method": "Plane-wave PAW DFT in our DFT code. rev-vdW-DF2 made the structures and vibrations, from starts that learned potentials proposed, and r²SCAN+rVV10, optB88-vdW and RPBE are single points on those structures. optB88-vdW is close kin to rev-vdW-DF2, so their agreement shows little, and RPBE has no dispersion, so it binds large fragments too weakly. A star marks what is adsorbed. Each fragment is alone in its cell on a clean face, where a film that grows is crowded and rough. Energies are electronic, with no zero-point energy unless they say so. The slab is Mo28Si56, with its lowest 42 atoms held, in a cell of 1.25 nm² by 25 Å, with a dipole correction. Its k-mesh is 2×2 shifted for structures and 3×3 for energies, which are extrapolated from a Gaussian smearing of 0.2 eV. Each energy had a search for lower electronic states. rev-vdW-DF2's also tested for a magnet, and the other methods have spin only where it found one. Wavenumbers are with the slab held still, so by the reduced mass the stretch of a bond to one of its atoms is too low, by up to about half where that atom is much the lighter. Reactants and products are each at their lowest found, and apart, from runs that aren't among those timed here. Atoms count as bonded within 1.22 times the sum of their covalent radii plus 0.1 Å, and hollows of different stacking aren't told apart.", "search": "The learned potential PET-MAD began 18 scans and 40 guesses with the bonds half made, and refined the lowest, which it also tried at 24 other places. Another learned potential climbed from 32 copies of the lowest tops. DFT tried 1 of the lowest paths, and a lower one may exist. Moves between sites and conformers are taken to be faster than the step. One calculator jumped between all these structures, which is the likely cause of any warning on its trajectory's energy.", "known_errors": ["Against 15 barriers of small molecules on Ru, Rh, Ir and NiAl, derived from measurements (three are those of functionals that match molecular beams, one of them RPBE), the mean absolute error was 0.41 eV (46% of the mean size) in rev-vdW-DF2, 0.50 (55%) in r²SCAN+rVV10, 0.35 (39%) in optB88-vdW and 0.16 (18%) in RPBE. On average rev-vdW-DF2 put the 7 from the gas 0.56 eV (77%) too low, the 5 splittings on the surface 0.29 eV (31%) too low and the 3 recombinations 0.28 eV (22%) too high. In rev-vdW-DF2, 29 differences between them of over 0.2 eV (0.87 on average) were 58% off, and 86% had the right sign. So rev-vdW-DF2 missed our pass mark (0.2 eV and 25%, with differences under 50% off and 85% right in sign). RPBE met it. Trends between faces are barely tested. No measured case had a halogen, a precursor or a large ligand, or was on Mo or a silicide.", "In all 26 whole reactions that were checked against tabulated enthalpies (of metal halides, carbonyls and RuO₄), all four methods put the way from the gaseous precursor to the film too far uphill, by a mean 1.6 to 1.9 eV a molecule (47% to 57% of the mean size). Their spread doesn't show this error, and how it's shared among the steps is unknown.", "A random 162 steps were searched again on PET-MAD alone, about three times as hard and from another seed. In rev-vdW-DF2 its top was over 0.1 eV lower (about 14% of a typical barrier) in 24, and that much higher in 11. Only 10 of the lower ones were converged saddles that lead to the products, and those were at most 0.5 eV lower.", "As a test of the program alone, VASP made r²SCAN+rVV10 single points on the same structures for 1099 steps of smaller fragments without spin. Its barriers differed from our DFT code's by a mean 0.004 eV (0.6% of their mean size), and by at most 0.03."], "outcome": "The top is a saddle that was converged on DFT's forces, with a negative curvature along its mode. DFT relaxations from its two sides gave the structures before and after it. Those could stop at 0.05 eV/Å, so either may be a shelf and no true minimum.", "top_above_the_reactants_eV": {"rev-vdW-DF2": 1.79, "r²SCAN+rVV10": 2.08, "optB88-vdW": 1.8, "RPBE": 1.52, "range": "0.56 eV, 31% of their mean size (0.29 eV without RPBE)"}, "reaction_energy_eV": {"rev-vdW-DF2": 1.75, "r²SCAN+rVV10": 2.05, "optB88-vdW": 1.75, "RPBE": 1.45, "range": "0.60 eV, 34% of their mean size (0.30 eV without RPBE)", "signs": "agree"}, "rates": {"about": "By transition-state theory, at kT/h over the highest in free energy of the top and the two sides, with no tunnelling, diffusion or count of equivalent paths. Where two fragments meet, a constant is per site, and is to be multiplied by both coverages. The adsorbate's atoms vibrate harmonically on a rigid slab, with imaginary modes and those under 50 cm⁻¹ raised to that, which understates the entropy of what is loosely bound.", "°C": [200, 300, 400], "forward": {"rev-vdW-DF2_zero_point_change_to_the_top_eV": -0.03, "rev-vdW-DF2_prefactor_over_the_top_at_300_°C_per_s": "1.7e+13", "log10_rate_constant_per_s": {"rev-vdW-DF2": [-5.6, -2.2, 0.1], "r²SCAN+rVV10": [-8.7, -4.8, -2.1], "optB88-vdW": [-5.6, -2.3, 0.0], "RPBE": [-2.7, 0.1, 2.1], "range": [6.0, 4.9, 4.2], "range_without_RPBE": [3.1, 2.6, 2.2]}}, "backward": {"rev-vdW-DF2_zero_point_change_to_the_top_eV": -0.08, "rev-vdW-DF2_prefactor_over_the_top_at_300_°C_per_s": "2.9e+12", "log10_rate_constant_per_s": {"rev-vdW-DF2": [12.8, 12.8, 12.8], "r²SCAN+rVV10": [12.9, 12.8, 12.8], "optB88-vdW": [12.7, 12.7, 12.7], "RPBE": [12.5, 12.5, 12.5], "range": [0.4, 0.3, 0.3], "range_without_RPBE": [0.2, 0.1, 0.1]}}}, "in_rev-vdW-DF2": {"apart": {"MoCl2*": "Mo to 2 Mo and 2 Si; Cl to 1 Mo (×2)", "H*": "H to 1 Mo", "MoCl*": "Mo to 2 Mo and 2 Si", "HCl*": "Cl to 1 Mo"}, "along_the_path": {"before": {"eV_against_the_top_on_the_structures_mesh": -0.93, "parting_Mo1–Cl3_Å": 2.48, "forming_Cl3–H4_Å": 3.01, "bonded": "Mo to 2 Mo and 2 Si; Cl to 1 Mo and 1 Si; H to 1 Mo and 1 Si"}, "top": {"eV_against_the_top_on_the_structures_mesh": 0.0, "parting_Mo1–Cl3_Å": 4.06, "forming_Cl3–H4_Å": 1.43, "bonded": "Mo to 2 Mo and 2 Si; Cl to 1 Mo; H to 1 Mo"}, "after": {"eV_against_the_top_on_the_structures_mesh": -0.08, "parting_Mo1–Cl3_Å": 3.99, "forming_Cl3–H4_Å": 1.31, "bonded": "Mo to 2 Mo and 2 Si; Cl to 1 Mo"}}, "at_the_top": {"bonds_to_the_slab_Å": {"Mo1–Si(s)": [2.35, 2.4], "Mo1–Mo(s)": [2.43, 3.42], "Cl3–Mo(s)": [2.7], "H4–Mo(s)": [2.14]}, "own_bonds_Å": {"Mo1–Cl2": 2.29, "Cl3–H4": 1.43}, "bader_charge_e": -0.33, "bader_charges_e": {"Mo1": 0.43, "Cl2": -0.57, "Cl3": -0.37, "H4": 0.18}, "work_function_eV": {"clean": 4.45, "with_it": 5.17}, "d_band_centre_of_the_bonded_atoms_when_clean_eV": -0.11, "largest_move_of_a_slab_atom_Å": 0.31, "wavenumbers_cm-1": "115i 44 45 64 86 135 169 181 201 371 401 1515", "structure_Å": "Mo1 0.00 0.00 1.76; Cl2 0.88 -0.11 3.87; Cl3 0.63 -3.92 2.62; H4 0.60 -5.02 1.72; Si(s) -1.22 1.38 0.22; Si(s) -0.28 -1.54 0.00; Mo(s) -2.78 -0.80 -0.07; Mo(s) 1.44 0.70 -0.06; Mo(s) 0.64 -3.86 -0.08"}}, "run_times": ["a search for a fragment's poses with the learned potential PET-MAD (87 atoms): 387 s on 16 vCPUs (AMD EPYC).", "a search for a step's saddles with the learned potential PET-MAD (88 atoms): 2,063 s on 16 vCPUs (Intel Xeon).", "rev-vdW-DF2 search for a saddle and its ends in our DFT code, with the learned potential PET-MAD choosing the steps (88 atoms): 1,836 s on 16 vCPUs (AMD EPYC).", "rev-vdW-DF2 relaxation of a slab in our DFT code (84 atoms): 23 s on 16 vCPUs (AMD EPYC).", "rev-vdW-DF2 single point on a slab in our DFT code, with a search for lower electronic states, 3 runs (84 to 88 atoms): 23 to 313 s each on 16 vCPUs (AMD EPYC).", "r²SCAN+rVV10 single point on a slab in our DFT code, with a search for lower electronic states, 2 runs (84 to 88 atoms): 89 to 350 s each on 16 vCPUs (AMD EPYC, Intel Xeon).", "optB88-vdW single point on a slab in our DFT code, with a search for lower electronic states, 2 runs (84 to 88 atoms): 34 to 45 s each on 16 vCPUs (AMD EPYC).", "RPBE single point on a slab in our DFT code, with a search for lower electronic states, 2 runs (84 to 88 atoms): 31 to 37 s each on 16 vCPUs (AMD EPYC).", "searches for saddles and their ends with a learned potential, and not DFT (88 atoms): 46 s on one shared H100.", "rev-vdW-DF2 force constants of an adsorbate by finite differences in our DFT code (88 atoms): 296 s on 16 vCPUs (AMD EPYC)."]}